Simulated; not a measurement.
{"material": "amorphous N₄₆Si₄₆H₈ at 2.984 g/cm³", "nominal_atomic_percent": {"H": 8.0, "N": 46.0, "Si": 46.0}, "how_its_cells_were_made": "Learned potentials (NEPs) cooled 6 melts of about 106 atoms (starting temperature 4000 K) at 8.8 to 35 K/ps, at the stated density. Of several coolings of each, the amorphous one of lowest energy was annealed by the learned potential PET-MAD. The amorphous ones were 2 from NEP89 and 3 from the NEP fitted to PBEsol. VASP, in r²SCAN+rVV10 without spin, then relaxed each glass's atoms at 0 K. Springs hindered gas molecules from forming while it was hot. The density is an input. So fast a quench leaves far more dangling bonds than a real film has, and the composition may really crystallise or unmix.", "remarks": ["Some of these results are doubtful; see the notes after them."], "cell": "Number 3 of 5. One cell's values scatter about the glass's.", "atoms_in_the_cell": {"H": 8, "N": 48, "Si": 48}, "structure": {"method": "A learned potential's quench, last relaxed in r²SCAN+rVV10 by our DFT code.", "cubic_cell_side_angstrom": 10.412, "positions_angstrom": {"H": [[7.56, 3.49, 4.2], [8.2, 5.74, 5.09], [8.58, 10.23, 4.24], [10.21, 6.63, 2.13], [8.06, 1.62, 2.07], [2.27, 1.38, 3.36], [3.27, 2.17, 5.56], [5.49, 2.03, 5.13]], "N": [[10.02, 7.08, 7.9], [4.09, 7.3, 9.37], [9.94, 3.25, 4.88], [0.41, 9.87, 6.93], [5.79, 10.25, 1.02], [9.23, 4.12, 7.51], [2.13, 9.1, 10.39], [9.45, 8.86, 10.14], [7.8, 3.69, 9.99], [4.36, 5.39, 2.65], [3.06, 5.41, 0.11], [1.51, 4.76, 2.42], [6.26, 3.31, 1.95], [7.99, 8.86, 2.11], [0.41, 0.95, 9.49], [3.96, 7.4, 4.29], [0.96, 2.22, 7.09], [6.56, 0.11, 6.38], [8.81, 6.21, 10.29], [1.13, 6.62, 9.93], [7.15, 8.14, 4.86], [7.37, 5.74, 7.96], [2.2, 3.06, 9.56], [6.0, 5.78, 0.2], [3.1, 4.74, 5.08], [3.46, 9.71, 2.56], [0.12, 4.07, 10.1], [8.3, 8.88, 7.45], [7.04, 5.78, 2.93], [4.8, 5.08, 7.91], [5.71, 7.83, 7.24], [9.0, 1.51, 7.16], [4.93, 3.59, 9.8], [5.51, 7.76, 1.98], [3.8, 2.29, 7.6], [5.97, 10.27, 3.7], [3.47, 2.96, 1.49], [5.77, 5.7, 5.37], [1.85, 2.31, 3.52], [6.79, 8.23, 9.79], [6.63, 2.79, 7.63], [2.75, 7.39, 1.74], [10.03, 7.78, 5.21], [4.87, 10.12, 8.81], [9.09, 4.3, 2.09], [1.94, 4.78, 7.75], [7.38, 0.43, 9.11], [0.51, 8.95, 2.41]], "Si": [[4.04, 8.09, 2.74], [0.08, 0.9, 7.84], [9.51, 9.49, 1.45], [9.53, 1.41, 1.81], [2.7, 7.9, 5.37], [2.62, 7.4, 10.25], [5.39, 0.55, 5.2], [7.08, 6.45, 4.5], [3.52, 0.52, 8.06], [0.6, 2.4, 0.13], [9.09, 4.55, 0.37], [5.76, 6.07, 1.87], [6.9, 8.83, 6.45], [7.47, 9.41, 3.7], [2.22, 3.06, 7.84], [1.57, 4.89, 9.55], [3.64, 2.31, 10.3], [10.31, 6.0, 5.15], [3.23, 3.12, 4.47], [5.78, 0.75, 9.99], [1.82, 3.08, 1.92], [2.05, 9.1, 1.67], [6.37, 2.94, 0.23], [2.84, 5.62, 1.81], [4.71, 2.69, 2.62], [8.11, 9.32, 9.11], [0.09, 1.9, 4.04], [6.57, 8.76, 1.14], [0.74, 8.64, 4.17], [9.86, 8.45, 6.82], [10.32, 5.34, 2.86], [5.81, 6.1, 7.03], [1.01, 0.13, 5.36], [7.25, 6.46, 9.69], [7.76, 3.92, 8.3], [9.22, 5.77, 7.15], [5.04, 3.35, 8.06], [2.01, 5.64, 6.21], [2.04, 0.35, 9.9], [10.03, 7.27, 9.64], [4.32, 5.74, 4.39], [3.26, 10.15, 5.9], [5.15, 8.45, 8.77], [9.87, 2.88, 6.49], [7.54, 4.09, 2.86], [7.39, 1.16, 7.52], [4.91, 0.34, 2.41], [4.55, 5.45, 9.64]]}}, "density": {"method": "It's an input.", "g_per_cm3": 2.98}, "pressure": {"method": "The static pressure at that density, in r²SCAN+rVV10 by our DFT code.", "known_error": "It was within 1.5 GPa of VASP's in 19 films. It depends on the quench, and isn't a prediction of a deposited film's stress.", "gpa": 3.3}, "thermal_conductivity": {"method": "Calculated by the harmonic theory of Allen and Feldman, in r²SCAN+rVV10 without spin, by our plane-wave PAW DFT code. That relaxed the cell's atoms again at its volume, to 0.003 eV/Å, and found its force constants by perturbation theory, at 500 eV and the k-point (¼, ¼, ¼). They were interpolated to 4×4×4 wavevectors, with the long-ranged forces of the Born charges. A mode's diffusivity sums its couplings to the others by the heat flux, and we gave that sum's delta function a Gaussian's standard deviation of 1.8 meV, which is four spacings of the lower half of the modes. The modes have Bose–Einstein statistics, and the structure is frozen at every temperature. Anharmonicity, the long free paths of sound waves, any electrons' heat and a film's interfaces are left out.", "known_error": "It failed its check, and can read far too low. For 17 films of silicon nitride, silicon and carbon at room temperature, it gave a median 0.7 of the measured value, and 0.4 to 1.0 for eight in ten. It told them apart no better than one constant does. Hydrogenated silicon came out at a third of the measured value, and a bulk diamond-like carbon at under a tenth. Three carbon films read 0.8 to 1.5 at room temperature, and 0.4 to 0.9 at 100 K.", "cautions": ["Some of these results are doubtful; see the notes after them."], "at_300_k_w_per_m_k": 1.23, "along_x_y_and_z_at_300_k_w_per_m_k": [1.27, 1.25, 1.18], "by_temperature_w_per_m_k": {"100 K": 0.478, "150 K": 0.757, "200 K": 0.965, "250 K": 1.12, "300 K": 1.23, "400 K": 1.38, "500 K": 1.47, "600 K": 1.53}, "notes_on_the_results": {"cautions": ["In this cell, halving or doubling the Gaussian changes the value at 100 K by 19%."]}}, "dielectric_response": {"method": "Perturbation theory in r²SCAN+rVV10 by our DFT code, on a shifted 2×2×2 mesh, with the ions' part from the harmonic modes at Γ. One soft mode can dominate that part in a cell.", "known_error": "These weren't checked against measurements, and defect levels in a quenched cell's gap can inflate them. In 16 cells the electronic constant was a median 7% above that of a method in VASP, and the static one 11%.", "electronic_dielectric_constant": 5.82, "static_dielectric_constant": 11.0, "mean_born_charges_e": {"H": -0.4, "N": -2.71, "Si": 2.78}}, "notes_on_the_results": {"remarks": ["1 of the 6 melts ended with crystallites or stacked layers, and is left out."]}, "run_times": ["r²SCAN+rVV10 relaxation, perturbation theory with a field and Allen–Feldman sums in our DFT code (104 atoms): 718 s on 16 vCPUs (AMD EPYC)."]}